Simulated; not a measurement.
{"formula": "Ca3MgO4", "space_group": "Cmmm", "property": "point defect", "of": {"defect": "F on O's site", "site": ["O", "4i", 0, 0.2577, 0]}, "method": {"name": "HSE06 supercell at one k-point, with the atoms held where r²SCAN left them after a search in PBEsol, and corrected for its size", "program": "VASP 6.6.1, with our DFT code for the band gap and the permittivities, and pydefect 0.10.1 for the correction"}, "notes": ["Charges from +1 to −1 were calculated, in a supercell of 72 atoms whose images lie 9.9 Å apart. There, at one mean-value k-point, away from Γ, VASP relaxed twelve defect structures with PBEsol, and then, with r²SCAN, the best at each charge that the defect held. A relaxation stops, often at its first step in the second functional, once it is predicted to gain under 4 meV more in the first or 8 meV in the second, and that gain is counted. One that runs out of steps may have up to 50 meV left. The size correction (after Kumagai and Oba) uses a static permittivity of 16.3 to 19.0 by axis. Of two sites it is on the one that is lowest at a charge of +1, by 0.03 eV in PBEsol. Its other charges were started only there, and on another site its levels may differ.", "Only the nearest neighbours are listed, so longer bonds may be left out.", "The remaining notes are on the crystal's structure and ground state.", "The gap in r²SCAN is typically 20 to 30% too narrow, by our tests."], "caution": "Some of these results are doubtful; see the notes after them.", "structure": {"cell": {"a": 6.602, "b": 9.329, "c": 3.302}, "sites": [["Ca", "2a", 0, 0, 0], ["Ca", "4f", 0.25, 0.25, 0.5], ["Mg", "2b", 0.5, 0, 0], ["O", "4h", 0.2641, 0, 0.5], ["O", "4i", 0, 0.2577, 0]], "relaxed_in": "r²SCAN", "starting_structure": "a calculated one from the Alexandria database"}, "values": {"host_band_gap_eV": 5.61, "stable_charges": [1, 0], "further_charges_may_be_stable": true, "transition_levels": [{"charges": "+1/0", "above_valence_band_eV": 5.58, "below_conduction_band_eV": 0.03, "kind": "shallow donor"}]}, "ground_state": {"method": "r²SCAN", "program": "our DFT code", "energy_above_hull_meV_per_atom": 85, "magnetic_order": "none"}, "notes_on_the_results": {"notes": ["VASP then ran HSE06 on two of the defect's structures and on the perfect cell, with the atoms held. Those are the states that were stable in r²SCAN or might become so, and the hybrid hasn't tested any other charge. The valence-band top is the perfect cell's highest level, moved by r²SCAN's step from its k-point to the true top, and the gap of 5.6 eV is HSE06's by our DFT code.", "As the Fermi level rises through the gap, the defect's charge goes from +1 to 0. (+1/0) is shallow: no deeper state of its electron was found, and a hydrogen-like model with a calculated band mass of 0.65 free-electron masses binds it by roughly 0.028 eV. No negative state was found to be stable in the gap (but no starting structure put a second electron into the first one's distortion).", "Counting from the valence-band top, the study from r²SCAN's energies, in the same gap, has (+1/0) at 5.31 eV. That study's energy at a charge of 0 isn't plain r²SCAN's, whose self-interaction tends to spread a carrier. The trapped electron's energy is taken from its orbital, as calculated in the same structure without that carrier. Not all of that study's levels are settled.", "At a charge of +1, it has 5 Ca at 2.40 to 2.44 Å and 1 Mg at 2.54 Å, where O had 1 Mg at 2.26 Å and 5 Ca at 2.34 to 2.40 Å.", "At a charge of −1 the extra electrons spread widely from each of the search's usual starting structures that settled in PBEsol, whose conduction band lies too low. So four distorted starting structures were relaxed again at a k-point where that band lies 0.42 eV higher. The lowest structure that kept those electrons localised was relaxed in r²SCAN at the usual k-point, and kept them there too.", "A shallow level's depth isn't the hybrid's own, since the model takes its mass and permittivity from the study in r²SCAN. HSE06 often makes so wide a gap too narrow, by a few tenths of an eV or, in the widest, by over 2 eV, so levels may lie further from one edge or both than is given, and one just inside the true gap may be missed."], "on_the_method": {"known_error": "Twenty donors' levels were 0.13 eV from measured ones on average, but the eight deeper than 0.1 eV were 0.3 off and the worst 1.2."}}, "run_times": {"this_property": ["Our DFT code, r²SCAN single point (8 atoms, 96 k-points): 4 s on 4 vCPUs (AMD EPYC).", "Our DFT code, HSE06 single point with band energies (8 atoms, 54 k-points, bands at 1 k-point): 13 s on 16 vCPUs (AMD EPYC).", "Our DFT code, r²SCAN single point with band energies (8 atoms, 225 k-points, bands at 4 k-points): 6 s on 4 vCPUs (AMD EPYC).", "Our DFT code, r²SCAN DFPT Γ-point phonons, permittivity and Born charges with their ground state (8 atoms, 96 k-points, further k-points of its own for the field's response): 14 s on 16 vCPUs (AMD EPYC).", "pydefect, finite-size charge corrections, 17 runs: 2 to 4 s each on 4 vCPUs (AMD EPYC), summing to 45 s.", "Its runs, timed or not, include those on the perfect crystal, and the semilocal search for the defect's structures."]}}